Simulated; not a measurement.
{"formula": "MgAu2In", "space_group": "Pm", "property": "electric field gradients and quadrupole couplings", "method": {"name": "r²SCAN", "program": "dft", "known_error": "These runs use's own PAW data, which differ from the ground state's."}, "notes": ["The gradients are for atoms at rest. Vzz is the tensor's principal value of largest size. A coupling is the size of eQVzz/h, for the isotope's tabulated quadrupole moment Q (Stone, IAEA, INDC(NDS)-0833, 2021). A site's number counts its element's sites in the structure's order.", "Spin–orbit coupling is left out, which can move the gradients at and beside Au and In. In our tests it moved some heavy elements' by next to nothing, and Bi's in Bi₂Se₃ by over half.", "The remaining notes are on the crystal's structure and ground state.", "The crystal's structure is within 0.1 Å of space group Amm2."], "caution": "Some of these results are doubtful; see the notes after them.", "structure": {"cell": {"a": 3.369, "b": 4.402, "c": 5.542, "beta": 107.09}, "sites": [["Mg", "1a", 0, 0, 0], ["Au", "1a", 0.2686, 0, 0.5364], ["Au", "1b", 0.4426, 0.5, 0.8758], ["In", "1b", 0.7014, 0.5, 0.3922]], "relaxed_in": "r²SCAN", "starting_structure": "a calculated one from the Alexandria database"}, "values": {"sites": {"Mg": {"Vzz_1e21_V_per_m2": 0.17, "asymmetry": 0.8, "isotope": "25Mg", "quadrupole_coupling_size_MHz": 0.805, "highest_NQR_line_MHz": 0.22}, "Au1": {"Vzz_1e21_V_per_m2": 15.2, "asymmetry": 0.53, "Vzz_axis": "along a", "isotope": "197Au", "quadrupole_coupling_size_MHz": 202, "highest_NQR_line_MHz": 105}, "Au2": {"Vzz_1e21_V_per_m2": 22.3, "asymmetry": 0.23, "Vzz_axis": "along a", "isotope": "197Au", "quadrupole_coupling_size_MHz": 295, "highest_NQR_line_MHz": 149}, "In": {"Vzz_1e21_V_per_m2": 6.42, "asymmetry": 0.03, "isotope": "115In", "quadrupole_coupling_size_MHz": 120, "highest_NQR_line_MHz": 20.0}}}, "ground_state": {"method": "r²SCAN", "program": "dft", "energy_above_hull_meV_per_atom": 36, "magnetic_order": "none"}, "notes_on_the_results": {"notes": ["By Löwdin's projections in the DFT code, Au1's d orbitals hold 9.72 electrons, and dxy + dx²−y² − (dxz + dyz)/2 − dz² is −0.02, with z along the axis of Vzz; Au2's d orbitals hold 9.76 electrons, and dxy + dx²−y² − (dxz + dyz)/2 − dz² is −0.04, with z along the axis of Vzz. These counts move charge from anions to cations, so they compare only between sites with like neighbours, and to about 0.03 electron. A positive imbalance makes Vzz more positive, but uneven p orbitals, which aren't counted, often outweigh it.", "The gradient at Au1 and Au2 is less sure than the known error says. Those of linear gold(I) were 11 to 38% too small, and those of square-planar gold(III) up to 1.9 mm/s off, most of all where the measured one is near zero.", "At Mg and In, a coarser mesh of k-points may change the gradient by up to a quarter, or by 0.04 × 10²¹ V/m² where it is small.", "The remaining notes are on the crystal's structure and ground state.", "Another structure of this formula, one built by analogy with a form of MgAu₂Ga, in space group P6_3/mmc, lies 6 meV per atom below the crystal."]}, "run_times": {"this_property": ["r²SCAN single point with electric field gradients (4 atoms, 13,068 k-points): 2.3 min on 16 vCPUs (Intel Xeon).", "r²SCAN single point with electric field gradients on a coarser k-mesh as a check (4 atoms, 4,862 k-points): 98 s on 4 vCPUs (Intel Xeon).", "r²SCAN single point (4 atoms, 2,700 k-points): 44 s on 16 vCPUs (Intel Xeon).", "Together these used 56 vCPU-minutes."]}}